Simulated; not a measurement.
{"formula": "BaSrV4N8", "space_group": "P-31m", "property": "relaxed structure and formation energy", "method": {"name": "r²SCAN", "program": "dft", "known_error": "On compounds other than oxides and halides in our tests, it missed measured formation enthalpies by 0.06 eV per atom and volumes by 1.6% on average. Its competing phases and elements may have used any of our builds. Put on one zero, their energies agreed within 0.13 meV per atom in nine of ten, but about one magnetic run in fifty ended in another state."}, "notes": ["A learned potential took the relaxation's first steps, and DFT finished it. No distortion of lower symmetry was looked for, except any that an order of spins or orbitals brings, so the crystal may be unstable against one.", "The hull is built from a list of measured and predicted phases of these elements, in the same method. Most of those were relaxed by a learned potential and then loosely by DFT, which in a few left the potential's cell as it was.", "In our tests the cohesive energies of 22 transition metals missed by 0.4 eV per atom on average, and a compound carries its elements' errors in proportion.", "A label such as N1 counts that element's sites, in the structure's order.", "The formation energy is relative to bcc Ba, fcc Sr (ferromagnetic in r²SCAN, unlike the real metal; the moments lower that metal by about 8 meV per Sr atom), bcc V and N₂ molecules.", "Our list of phases has no other structure of this formula, so none was compared.", "The gap in r²SCAN is typically 20 to 30% too narrow, by our tests."], "values": {"formation_energy_eV_per_atom": -1.191, "energy_above_hull_meV_per_atom": 0, "cohesive_energy_eV_per_atom": 5.54, "band_gap_eV": 1.6, "gap_is_direct": false, "least_direct_gap_eV": 1.72, "density_g_per_cm3": 4.35, "volume_Å3_per_atom": 14.76, "magnetic_order": "none", "dimensions_of_bonding": 3, "is_polar": false, "nearest_neighbours_Å": {"V–N": 1.78, "Sr–N": 2.65, "Ba–N": 3.03}, "neighbours": {"Ba": "12 N (6 at 3.03 and 6 at 3.14 Å) [BaN₁₂ cuboctahedron]", "Sr": "6 N at 2.65 Å [SrN₆ octahedron, angles 81 to 99°]", "V": "4 N (1 at 1.78 and 3 at 1.80 Å) and 3 V at 3.14 Å [VN₄ tetrahedron, angles 106 to 113°]", "N1": "2 V at 1.78 Å (180° apart) and 3 Ba at 3.14 Å", "N2": "2 V at 1.80 Å (121° apart), 1 Sr at 2.65 Å and 1 Ba at 3.03 Å"}, "shortest_distances_of_other_pairs_Å": {"Ba–V": 3.61, "Sr–V": 3.86}, "lowest_mixture_of_other_formulas": [{"formula": "BaV2N4", "space_group": "Pa-3", "share_of_atoms": 0.5, "formation_energy_eV_per_atom": -1.149, "structure_is_from": "the Materials Project"}, {"formula": "VN", "space_group": "P-6m2", "share_of_atoms": 0.214, "formation_energy_eV_per_atom": -1.355, "structure_is_from": "the Materials Project"}, {"formula": "Sr2VN3", "space_group": "C2/c", "share_of_atoms": 0.214, "formation_energy_eV_per_atom": -1.355, "structure_is_from": "the Materials Project"}, {"formula": "N2", "space_group": "Pa-3", "share_of_atoms": 0.071, "formation_energy_eV_per_atom": -0.016, "structure_is_from": "the Materials Project"}], "energy_above_that_mixture_meV_per_atom": -34}, "structure": {"cell": {"a": 5.441, "c": 8.06}, "sites": [["Ba", "1a", 0, 0, 0], ["Sr", "1b", 0, 0, 0.5], ["V", "4h", "1/3", "2/3", 0.2211], ["N", "2c", "1/3", "2/3", 0], ["N", "6k", 0.3668, 0, 0.2833]], "relaxed_in": "r²SCAN", "before_relaxation": {"source": "a calculated one, made by putting other elements into a structure from the Materials Project or the Crystallography Open Database and relaxing it with the learned potential PET-OMat", "space_group": "P-31m", "cell": {"a": 5.489, "c": 8.128}, "sites": [["Ba", "1a", 0, 0, 0], ["Sr", "1b", 0, 0, 0.5], ["V", "4h", "1/3", "2/3", 0.2213], ["N", "2c", "1/3", "2/3", 0], ["N", "6k", 0.3667, 0, 0.2848]]}}, "notes_on_the_results": {"notes": ["Through its 12 N, Ba shares faces with 2 Sr, and edges with 6 Ba and 12 V. Through its 6 N, Sr shares faces with 2 Ba, and corners with 12 V. Through its 4 N, V shares edges with 3 Ba, and corners with 3 Sr and 4 V (V–N–V 121 to 180°).", "No moments survive from a start with parallel spins.", "The band gap is indirect, from L to a point near k = (0.34, 0.31, 0.42). The least direct gap lies at a point near k = (0.48, 0.05, 0.4). Here k is in the reciprocal axes of the conventional cell."]}, "run_times": {"relaxation_and_ground_state": ["r²SCAN single point, 2 runs (14 atoms): 10 s (48 k-points, spin-polarised) and 12 s (245 k-points) on 4 vCPUs (AMD EPYC).", "r²SCAN relaxation (14 atoms, 48 k-points, 5 steps): 10 s on 4 vCPUs (AMD EPYC).", "r²SCAN single point with band energies, 3 runs (14 atoms, 48 k-points): from 11 s (bands at 31 k-points) to 16 s (bands at 42 k-points) on 4 vCPUs (AMD EPYC), summing to 39 s.", "Together these used 4.7 vCPU-minutes."]}}